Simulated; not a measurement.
{"formula": "BaMgSn3", "space_group": "I-4m2", "property": "optical response and colour of a metal", "method": {"name": "r²SCAN", "program": "dft", "known_error": "In our tests on 21 metals, its reflectance near 633 nm missed the measured one by 4 percentage points in the median, but by 19 to 28 in copper, TiN and AuAl₂, and in an earlier test by 38 in VN."}, "notes": ["The spectrum is that of independent particles, without local fields or spin–orbit coupling. The free electrons' damping isn't calculated, but taken as 0.1 eV. The transitions between bands are smeared by 0.1 eV, and their lifetimes, which would smooth peaks and dips, are left out.", "A reflectance is a flat surface's at normal incidence, and the colour is that of its mirror reflection in daylight. They and ε are means over polarisations. The film is free-standing and has that mean ε, and the sunlight is AM1.5G. The sphere is far smaller than the wavelength, and a value for a range is a mean over photon energy.", "The lowest plasmon is taken as the first energy at which ε₁ rises through zero with an ε₂ under 2, or under 5 if that zero is sharp. The strongest peak of energy loss can lie far higher. Over 8 eV ε₁ often grazes zero, so the plasmon can be many eV wide, and another zero could have counted. Its energy hasn't been tested against measurement.", "The remaining notes are on the crystal's structure and ground state.", "r²SCAN puts grey tin, the reference for Sn, about 0.1 eV per atom too far below white tin, the metal (against the real difference in Mehl et al., arXiv:2010.07168). So a metal's formation energy can be about 0.1 eV too high for each Sn atom, as our fit to measured intermetallics also finds, with a wide scatter. That changes its energy above the hull only where elemental Sn is a competing phase."], "structure": {"cell": {"a": 4.909, "c": 13.046}, "sites": [["Ba", "2a", 0, 0, 0], ["Mg", "2c", 0, 0.5, 0.25], ["Sn", "2d", 0, 0.5, 0.75], ["Sn", "4e", 0, 0, 0.3827]], "relaxed_in": "r²SCAN", "starting_structure": "a calculated one from the Alexandria database"}, "values": {"unscreened_plasma_energy_of_free_electrons_eV": 3.06, "polarisation_of_plasmon_and_onset": "none, as they are those of the mean ε", "lowest_plasmon_eV": 11.25, "interband_onset_eV": null, "reflectance_percent": {"450 nm": 59, "550 nm": 56, "633 nm": 58, "650 nm": 58}, "permittivity_at_633_nm": {"ε1": -0.5, "ε2": 28}, "interband_ε2": {"0.5 eV": 8.6, "0.75 eV": 33, "1 eV": 37, "1.25 eV": 34, "1.5 eV": 29, "2 eV": 27, "3 eV": 15, "5 eV": 4.5}, "plasmonic_quality_−ε1/ε2_at_633_nm": 0.02, "colour_CIELAB": {"L*": 80, "a*": 2, "b*": -2, "C*": 2}, "sunlight_absorbed_by_an_opaque_piece_percent": 42, "daylight_through_a_10_nm_film_percent": 19, "width_of_hyperbolic_range_eV": 0.0, "absorption_of_a_small_sphere_in_water_um2_per_um3": {"400 to 700 nm": 12, "700 to 1350 nm": 4.1}, "mean_interband_ε2_from_800_to_2500_nm": 30}, "ground_state": {"method": "r²SCAN", "program": "dft", "energy_above_hull_meV_per_atom": 62, "magnetic_order": "none"}, "notes_on_the_results": {"notes": ["The free electrons' plasma energy is 3.06 eV (3.1 across c and 3.0 along c). The mean ε₁ first rises through zero at 0.46 eV, but with an ε₂ of 17 that is too damped to count as a plasmon. The lowest zero that is sharp, or has little loss, is the plasmon at 11.25 eV.", "Up to 8 eV, the mean ε₂ of the transitions between bands has a local peak of 39 at 0.9 eV. It is already over 1 at 0.3 eV, the lowest energy that is looked at, so no onset is given. A clear window, in which it stays under 1 just above the plasmon, is looked for only where the plasmon lies under 5 eV.", "At 633 nm, by axis, ε is −0.09 + 20i across c and −1.3 + 43i along c. Depending on the polarisation, it reflects 54% across c and 66% along c, a contrast of 12 points.", "The absorption of a small sphere of it in water has no strong, clear peak between 0.5 and 5 eV, but rises to 83 μm² per μm³ by 5 eV. The sphere's plasmon needs ε₁ near −3.5 and a small ε₂.", "From 1.98 eV to 2.74 eV, ε₁ is negative for one polarisation and positive for another, and that is the widest of several such stretches. But to count as hyperbolic it has to be larger in size than ε₂ in both, and no such range is 0.05 eV wide. Within that stretch it comes nearest at 2.32 eV, where ε is 3.4 + 18i across c and −15 + 25i along c.", "The remaining notes are on the crystal's structure and ground state.", "The crystal's relaxation began in space group C2 with 5 atoms in the primitive cell, and ended within 0.03 Å of the higher symmetry of space group I-4m2."]}, "run_times": {"this_property": ["r²SCAN single point with independent-particle optics (5 atoms, 384 k-points, 192-point k-mesh for the optics, 80 bands, k·p interpolation between the k-points): 80 s on 4 vCPUs (AMD EPYC)."]}}